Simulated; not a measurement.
{"formula": "BaCaTa2O7", "space_group": "Immm", "property": "relaxed structure and formation energy", "method": {"name": "r²SCAN", "program": "dft", "known_error": "On oxides and halides in our tests, it missed measured formation enthalpies by 0.07 eV per atom and volumes by 1% on average. Its competing phases and elements may have used any of our builds. Put on one zero, their energies agreed within 0.13 meV per atom in nine of ten, but about one magnetic run in fifty ended in another state."}, "notes": ["A learned potential took the relaxation's first steps, and DFT finished it. No distortion of lower symmetry was looked for, except any that an order of spins or orbitals brings, so the crystal may be unstable against one.", "The values with spin–orbit coupling rest on a further run, with no atom moved. All the others leave it out.", "The hull is built from a list of measured and predicted phases of these elements, in the same method. Most of those were relaxed by a learned potential and then loosely by DFT, which in a few left the potential's cell as it was.", "In our tests the cohesive energies of 22 transition metals missed by 0.4 eV per atom on average, and a compound carries its elements' errors in proportion.", "A label such as Ca1 counts that element's sites, in the structure's order.", "The formation energy is relative to bcc Ba, fcc Ca, bcc Ta and O₂ molecules.", "Our list of phases has no other structure of this formula, so none was compared.", "The gap in r²SCAN is typically 20 to 30% too narrow, by our tests."], "structure": {"cell": {"a": 3.967, "b": 7.741, "c": 20.136}, "sites": [["Ba", "4i", 0, 0, 0.2404], ["Ca", "2a", 0, 0, 0], ["Ca", "2d", 0.5, 0, 0.5], ["Ta", "8l", 0, 0.2514, 0.3998], ["O", "4h", 0, 0.1864, 0.5], ["O", "4i", 0, 0, 0.3824], ["O", "4j", 0.5, 0, 0.0709], ["O", "8l", 0, 0.2441, 0.087], ["O", "8l", 0, 0.3029, 0.3094]], "relaxed_in": "r²SCAN", "before_relaxation": {"source": "a guess, made by putting other elements into another crystal's structure, and relaxing or resizing it with learned potentials", "space_group": "Immm", "cell": {"a": 3.964, "b": 7.733, "c": 20.117}, "sites": [["Ba", "4i", 0, 0, 0.2407], ["Ca", "2a", 0, 0, 0], ["Ca", "2d", 0.5, 0, 0.5], ["Ta", "8l", 0, 0.2515, 0.3998], ["O", "4h", 0, 0.1864, 0.5], ["O", "4i", 0, 0, 0.3823], ["O", "4j", 0.5, 0, 0.0707], ["O", "8l", 0, 0.2438, 0.087], ["O", "8l", 0, 0.3026, 0.3093]]}}, "values": {"formation_energy_eV_per_atom": -3.325, "energy_above_hull_meV_per_atom": 0, "cohesive_energy_eV_per_atom": 6.95, "band_gap_eV": 2.84, "gap_is_direct": false, "least_direct_gap_eV": 3.16, "density_g_per_cm3": 7.0, "volume_Å3_per_atom": 14.05, "magnetic_order": "none", "formation_energy_with_spin_orbit_eV_per_atom": -3.322, "band_gap_with_spin_orbit_eV": 2.83, "least_direct_gap_with_spin_orbit_eV": 3.14, "dimensions_of_bonding": 3, "is_polar": false, "nearest_neighbours_Å": {"Ta–O": 1.86, "Ca–O": 2.44, "Ba–O": 2.7}, "neighbours": {"Ba": "7 O (4 at 2.70, 2 at 2.73 and 1 at 2.86 Å) [2 more O at 3.62 Å]", "Ca1": "8 O (4 at 2.44 and 4 at 2.58 Å) [CaO₈ cube; 4 more O at 3.13 Å]", "Ca2": "12 O (4 at 2.45, 4 at 2.64 and 4 at 3.09 Å)", "Ta": "6 O at 1.86 to 2.08 Å [TaO₆ octahedron, uneven bonds, angles 83 to 97°]", "O1, O3 and O4": "2 Ta at 2.00 to 2.08 Å (146 to 165° apart) and 2 Ca at 2.44 to 2.64 Å", "O2": "2 Ta at 1.98 Å (160° apart), 1 Ba at 2.86 Å and 2 Ca at 3.09 Å", "O5": "1 Ta at 1.86 Å and 3 Ba (2 at 2.70 and 1 at 2.73 Å)"}, "shortest_distances_of_other_pairs_Å": {"Ca–Ta": 3.42, "Ba–Ta": 3.75, "Ta–Ta": 3.85, "Ca–Ca": 3.87, "Ba–Ba": 3.97}, "lowest_mixture_of_other_formulas": [{"formula": "Ca2Ta2O7", "space_group": "P2_1", "share_of_atoms": 0.4, "formation_energy_eV_per_atom": -3.328, "structure_is_by_analogy": true}, {"formula": "BaTa2O6", "space_group": "Pbam", "share_of_atoms": 0.327, "formation_energy_eV_per_atom": -3.283, "structure_is_by_analogy": true}, {"formula": "Ba3CaTa2O9", "space_group": "P-3m1", "share_of_atoms": 0.273, "formation_energy_eV_per_atom": -3.345, "structure_is_from": "the Materials Project"}], "energy_above_that_mixture_meV_per_atom": -7}, "notes_on_the_results": {"notes": ["Through its 7 O, Ba shares edges with 6 Ba and 2 Ta, and corners with 2 Ca and 4 Ta. Through its 8 O, Ca1 shares edges with 4 Ca and 8 Ta. Through its 12 O, Ca2 shares faces with 2 Ca and 8 Ta, edges with 2 Ca, and corners with 4 Ba. Through its 6 O, Ta shares faces with 2 Ca, edges with 1 Ba and 2 Ca, and corners with 2 Ba and 5 Ta (Ta–O–Ta 146 to 165°).", "The relaxed crystal is itself among the listed phases, one built by analogy with a form of BaSrTa₂O₇.", "No moments survive from a start with parallel spins.", "The band gap is indirect, from the zone-boundary point k = (0.5, 0, 0.5) to the zone-boundary point k = (0, 0, 1). The least direct gap lies at Γ. Here k is in the reciprocal axes of the conventional cell."]}, "run_times": {"relaxation_and_ground_state": ["The learned potential PET-MAD, first guess at the structure, which DFT may not use (22 atoms): 10 s on 4 vCPUs (Intel Xeon).", "r²SCAN single point, 3 runs (22 atoms): from 11 s (24 k-points) to 36 s (120 k-points) on 4 vCPUs (AMD EPYC), summing to 68 s.", "r²SCAN relaxation (22 atoms, 36 k-points, 5 steps): 10 s on 16 vCPUs (AMD EPYC).", "r²SCAN single point with band energies (22 atoms, 36 k-points, bands at 61 k-points): 12 s on 16 vCPUs (AMD EPYC).", "r²SCAN single point with band energies (22 atoms, 36 k-points, bands at 14 k-points): 19 s on 4 vCPUs (AMD EPYC).", "r²SCAN+SOC single point with band energies (22 atoms, 24 k-points, bands at 12 k-points): 18 s on 16 vCPUs (AMD EPYC).", "Together these used 17 vCPU-minutes."]}}